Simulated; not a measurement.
{"formula": "C10H8N2S2", "space_group": "C222_1", "property": "relaxed structure and formation energy", "method": {"name": "r²SCAN+rVV10", "program": "dft", "known_error": "On molecular and organic crystals with hydrogen in our tests, none with a Hubbard U, it put 14 formation energies 0.1 eV per atom below their measured enthalpies, and made volumes 5% too small, on average. Its competing phases and elements may have used any of our builds. Put on one zero, their energies agreed within 0.13 meV per atom in nine of ten, but about one magnetic run in fifty ended in another state."}, "notes": ["The hull is built from a list of measured and predicted phases of these elements, in the same method. Most of those were relaxed by a learned potential and then loosely by DFT, which in a few left the potential's cell as it was.", "The formation energy leaves out zero-point energy, which matters with so much hydrogen.", "The cohesive energy is relative to free atoms, and not to free molecules.", "An organic compound can lie far above the hull and still keep, since its bonds change only over high barriers.", "The groups are judged by their atoms' distances, and leave out bonds to metals.", "A label such as C1 counts that element's sites, in the structure's order.", "The formation energy is relative to graphite, H₂ molecules, N₂ molecules and orthorhombic S₈.", "Our list of phases has no other structure of this formula, so none was compared.", "In a crystal of molecules, the gap in r²SCAN+rVV10 was typically 35 to 45% narrower than by G₀W₀ in our tests."], "values": {"formation_energy_eV_per_atom": 0.054, "energy_above_hull_meV_per_atom": 246, "cohesive_energy_eV_per_atom": 5.02, "band_gap_eV": 3.68, "gap_is_direct": false, "least_direct_gap_eV": 3.77, "density_g_per_cm3": 1.55, "volume_Å3_per_atom": 10.7, "magnetic_order": "none", "covalent_groups_of_non_metals_per_formula_unit": {"C10H8N2S2": 1}, "dimensions_of_bonding": 0, "is_polar": false, "nearest_neighbours_Å": {"C–H": 1.08, "C–N": 1.34, "C–C": 1.39, "C–S": 1.77}, "neighbours": {"C1 and C4": "1 H at 1.08 Å and 2 C at 1.39 Å (C–C–C 118°)", "C2 and C3": "1 H at 1.09 Å, 1 N at 1.34 Å and 1 C at 1.39 Å (N–C–C 124°)", "C5": "2 C at 1.39 Å (119° apart) and 1 S at 1.77 Å", "H1, H2, H3 and H4": "1 C at 1.08 to 1.09 Å", "N": "2 C at 1.34 Å (117° apart)", "S": "1 C at 1.77 Å and 1 S at 2.03 Å (C–S–S 105°)"}, "lowest_mixture_of_other_formulas": [{"formula": "C", "share_of_atoms": 0.455}, {"formula": "(NH4)2S", "space_group": "Fm-3m", "share_of_atoms": 0.375, "formation_energy_eV_per_atom": -0.377, "structure_is_from": "OQMD"}, {"formula": "(NH4)2S5", "space_group": "P2_1/c", "share_of_atoms": 0.171, "formation_energy_eV_per_atom": -0.3, "structure_is_from": "the Materials Project"}], "energy_above_that_mixture_meV_per_atom": 246}, "measured": ["The calculation began from the structure of COD 4000461 (doi:10.1021/cm048640e).", "Measured: volume 11.14 Å³/atom (120 K, diffraction)."], "structure": {"cell": {"a": 6.485, "b": 8.425, "c": 17.229}, "sites": [["C", "8c", 0.004, 0.0121, 0.1277], ["C", "8c", 0.0307, 0.1279, 0.4282], ["C", "8c", 0.1205, 0.3999, 0.9189], ["C", "8c", 0.1378, 0.4825, 0.1372], ["C", "8c", 0.1653, 0.0616, 0.6614], ["H", "8c", 0.031, 0.3621, 0.5611], ["H", "8c", 0.0012, 0.4279, 0.1619], ["H", "8c", 0.0989, 0.1863, 0.0438], ["H", "8c", 0.1596, 0.0197, 0.856], ["N", "8c", 0.2184, 0.1734, 0.4512], ["S", "8c", 0.1501, 0.2124, 0.7331]], "relaxed_in": "r²SCAN+rVV10", "before_relaxation": {"source": "a measured one from the Crystallography Open Database", "space_group": "C222_1", "cell": {"a": 6.52, "b": 8.663, "c": 17.359}, "sites": [["C", "8c", 0.0055, 0.0175, 0.1289], ["C", "8c", 0.0288, 0.1307, 0.4267], ["C", "8c", 0.1248, 0.3965, 0.9181], ["C", "8c", 0.1424, 0.4893, 0.1378], ["C", "8c", 0.164, 0.0537, 0.662], ["H", "8c", 0.014, 0.365, 0.5652], ["H", "8c", 0.018, 0.45, 0.158], ["H", "8c", 0.085, 0.175, 0.0483], ["H", "8c", 0.136, 0.012, 0.8576], ["N", "8c", 0.2153, 0.175, 0.4505], ["S", "8c", 0.1495, 0.2019, 0.7329]]}}, "notes_on_the_results": {"notes": ["DFT reaches this structure both by itself and after a learned potential has taken the relaxation's first steps. No distortion of lower symmetry was looked for, except any that an order of spins or orbitals brings, so the crystal may be unstable against one.", "The strongest bonds, judged by their lengths, form separate C₁₀H₈N₂S₂ groups, and the shortest contact between those is H–H at 2.28 Å. Between atoms other than H it is C–C at 3.26 Å.", "No moments survive from a start with parallel spins.", "The band gap is indirect, from the zone-boundary point k = (0, 1, 0.5) to the zone-boundary point k = (0.5, 0.5, 0). The least direct gap lies at the zone-boundary point k = (0, 1, 0). Here k is in the reciprocal axes of the conventional cell."]}, "run_times": {"relaxation_and_ground_state": ["The learned potential PET-MAD, first guess at the structure, which DFT may not use (44 atoms): 17 s on 4 vCPUs (Intel Xeon).", "r²SCAN+rVV10 single point, 2 runs (44 atoms, spin-polarised): 9 s (24 k-points) and 13 s (16 k-points) on 16 vCPUs (AMD EPYC).", "r²SCAN+rVV10 relaxation, 4 runs (44 atoms): from 13 s (16 k-points, 6 steps) to 30 s (16 k-points, 13 steps) on 16 vCPUs (AMD EPYC), summing to 80 s.", "r²SCAN+rVV10 single point with band energies, 3 runs (44 atoms, 24 k-points): from 6 s (bands at 9 k-points) to 18 s (bands at 41 k-points) on 16 vCPUs (AMD EPYC), summing to 38 s.", "Together these used 38 vCPU-minutes."]}}